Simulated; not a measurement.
{"formula": "La2ScInO", "space_group": "P4/mmm", "property": "relaxed structure and formation energy", "method": {"name": "r²SCAN", "program": "dft", "known_error": "On compounds other than oxides and halides in our tests, it missed measured formation enthalpies by 0.06 eV per atom and volumes by 1.6% on average. Its competing phases and elements may have used any of our builds. Put on one zero, their energies agreed within 0.13 meV per atom in nine of ten, but about one magnetic run in fifty ended in another state."}, "notes": ["The hull is built from a list of measured and predicted phases of these elements, in the same method. Most of those were relaxed by a learned potential and then loosely by DFT, which in a few left the potential's cell as it was.", "In our tests the cohesive energies of 22 transition metals missed by 0.4 eV per atom on average, and a compound carries its elements' errors in proportion.", "The states at the Fermi level are averaged over about 0.1 eV.", "Our list of phases has no other structure of this formula, so none was compared."], "caution": "Some of these results are doubtful; see the notes after them.", "values": {"formation_energy_eV_per_atom": -1.538, "energy_above_hull_meV_per_atom": 63, "cohesive_energy_eV_per_atom": 4.96, "band_gap_eV": 0.0, "states_at_fermi_level_per_eV_per_atom": 0.78, "unenhanced_sommerfeld_coefficient_mJ_per_K2_per_mol_of_atoms": 1.83, "density_g_per_cm3": 6.33, "volume_Å3_per_atom": 23.8, "magnetic_order": "ferromagnetic", "kind_of_order_is_decided_in_this_method": false, "net_moment_μB_per_formula_unit": 0.62, "dimensions_of_bonding": 3, "is_polar": false, "nearest_neighbours_Å": {"Sc–O": 2.19, "La–O": 2.61, "La–In": 3.4}, "neighbours": {"La": "2 O at 2.61 Å (180° apart), 4 Sc at 3.40 Å, 4 In at 3.40 Å and 4 La at 3.68 Å", "Sc": "2 O at 2.19 Å (180° apart), 8 La at 3.40 Å and 4 In at 3.68 Å", "In": "8 La at 3.40 Å and 4 Sc at 3.68 Å [cuboctahedron]", "O": "2 Sc at 2.19 Å (180° apart) and 4 La at 2.61 Å [OSc₂La₄ octahedron]"}, "lowest_mixture_of_other_formulas": [{"formula": "La3InO", "space_group": "Pm-3m", "share_of_atoms": 0.667, "formation_energy_eV_per_atom": -1.595, "structure_is_by_analogy": true}, {"formula": "Sc3InO", "space_group": "Pm-3m", "share_of_atoms": 0.333, "formation_energy_eV_per_atom": -1.612, "structure_is_from": "OQMD"}], "energy_above_that_mixture_meV_per_atom": 63}, "structure": {"cell": {"a": 5.211, "c": 4.382}, "sites": [["La", "2e", 0, 0.5, 0.5], ["Sc", "1a", 0, 0, 0], ["In", "1c", 0.5, 0.5, 0], ["O", "1b", 0, 0, 0.5]], "relaxed_in": "r²SCAN", "before_relaxation": {"source": "a calculated one from the Alexandria database", "space_group": "P4/mmm", "cell": {"a": 5.155, "c": 4.431}, "sites": [["La", "2e", 0, 0.5, 0.5], ["Sc", "1a", 0, 0, 0], ["In", "1c", 0.5, 0.5, 0], ["O", "1b", 0, 0, 0.5]]}}, "notes_on_the_results": {"notes": ["DFT reaches this structure both by itself and after a learned potential has taken the relaxation's first steps. No distortion of lower symmetry was looked for, except any that an order of spins or orbitals brings, so the crystal may be unstable against one.", "The formation energy is relative to double hcp La, hcp Sc (ferromagnetic in r²SCAN, unlike the real metal; the moments lower that metal by about 40 meV per Sc atom), tetragonal In and O₂ molecules.", "The magnetic order is undecided, since a rougher run with opposed spins, which are slight within the atomic spheres, ended near or below parallel spins and wasn't followed up. DFT often gives a metal weak moments that the real one lacks, so this one's may not be real."]}, "run_times": {"relaxation_and_ground_state": ["The learned potential PET-MAD, first guess at the structure, which DFT may not use (5 atoms): 13 s on 4 vCPUs (AMD EPYC).", "r²SCAN single point, 21 runs: from 6 s (5 atoms, 250 k-points, light settings) to 25 s (5 atoms, 768 k-points, spin-polarised) on 4 vCPUs (AMD EPYC), summing to 4.7 min.", "r²SCAN single point (10 atoms, 5×5×5 k-mesh, spin-polarised, light settings): 8 s on 16 vCPUs (AMD EPYC).", "r²SCAN relaxation, 3 runs (5 atoms): from 20 s (300 k-points, 6 steps) to 21 s (128 k-points, spin-polarised, 4 steps) on 4 vCPUs (AMD EPYC), summing to 61 s.", "r²SCAN single point with band energies (5 atoms, 768 k-points, bands at 183 k-points, spin-polarised): 15 s on 16 vCPUs (AMD EPYC).", "Together these used 30 vCPU-minutes."]}}